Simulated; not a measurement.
{"formula": "TlFeS2", "space_group": "C2/m", "property": "magnetic ordering temperature, exchange couplings and magnons", "method": {"name": "r²SCAN linear response, with a classical Monte Carlo", "program": "The DFT code and UppASD 6.0.2", "known_error": "On insulators it came within a fifth of the measured ordering temperature for 10 of 16 in our first test, but within a quarter for only 3 of 11 in a second, where it gave 0.5 to 5 times the measured one."}, "notes": ["The spins are turned slightly, with all the electrons free to relax, and the energy is mapped on E = −Σ J e·e over pairs of unit vectors, so a positive J favours parallel spins.", "The magnons are from linear spin-wave theory without anisotropy.", "The response is on a k-mesh of 64 points, with 172 empty bands and a smearing of 0.05 eV.", "The Curie–Weiss temperature is much rougher than an ordering temperature, and can have the wrong sign where couplings compete.", "A coupling's neighbours are the number of such pairs that an atom of its first site has, on average.", "With the same couplings, quantum spins S would have mean-field and Curie–Weiss temperatures (S + 1)/S times as large as these classical ones.", "For Cr, Mn, Fe and Ni, r²SCAN's couplings are about 1.1 to 1.7 times too strong (judging by Alaei et al., arXiv:2504.15764). Classical spins order too low, which partly hides that in the temperature.", "The values leave out spin–orbit coupling.", "The remaining notes are on the crystal's structure and ground state.", "r²SCAN can choose the wrong magnetic order, or give one to a crystal that really has none."], "caution": "Some of these results are doubtful; see the notes after them.", "structure": {"cell": {"a": 11.929, "b": 5.364, "c": 6.953, "beta": 118.03}, "sites": [["Tl", "4i", 0.1777, 0, 0.6458], ["Fe", "4g", 0, 0.2498, 0], ["S", "4i", 0.166, 0, 0.0832], ["S", "4i", 0.4619, 0, 0.7215]], "relaxed_in": "r²SCAN", "starting_structure": "a measured one from the Crystallography Open Database"}, "values": {"neel_temperature_K": null, "mean_field_temperature_K": 2140, "curie_weiss_temperature_K": -2520, "model_keeps_the_order": true, "magnon_bandwidth_meV": 258, "fastest_magnon_speed_km_per_s": 100, "slowest_magnon_speed_km_per_s": 12, "mean_spins_with_what_they_induce_μB": {"Fe": 3.98}, "chief_couplings": [{"pair": "Fe–Fe", "distance_Å": 2.68, "neighbours": 2, "spins": "opposed", "J_meV": -294.3}, {"pair": "Fe–Fe", "distance_Å": 5.36, "neighbours": 2, "spins": "parallel", "J_meV": -21.4}, {"pair": "Fe–Fe", "distance_Å": 6.54, "neighbours": 4, "spins": "opposed", "J_meV": -0.6}, {"pair": "Fe–Fe", "distance_Å": 6.7, "neighbours": 2, "spins": "opposed", "J_meV": -2.8}]}, "measured": ["The measured magnetic order is antiferromagnetic, collinear, by magnetic susceptibility, on a single crystal, at low temperature (Seidov et al., Physical Review B, 2001).", "The measured Néel temperature is 196 K, by magnetic susceptibility, on a single crystal (Seidov et al., Physical Review B, 2001).", "A real order can be non-collinear, or repeat over a longer distance than any of the few arrangements that are calculated."], "ground_state": {"method": "r²SCAN", "program": "dft", "energy_above_hull_meV_per_atom": 0, "magnetic_order": "antiferromagnetic"}, "notes_on_the_results": {"notes": ["In this calculation it is an insulator.", "All of one atom's couplings add up to: Fe +554 meV. In such a sum each counts as positive where it favours this order. The model fades them out between 7 and 14 Å, and each sum is of the faded ones, though the chief couplings are given whole. In the model, parallel spins lie 602 meV per spin above this order, with the structure held.", "In the model this order is stable against every small turn, so no spiral, canting or other order lies lower.", "In a classical Monte Carlo (UppASD) it orders at 235 K, against 2140 K in mean field. Its couplings of over a twentieth of the strongest join the spins only into chains. The Monte Carlo's figure then rests on what little holds the order together, and on the shape of the sample that was simulated, so it isn't given as a value. Whether and where the real crystal orders would also depend on quantum fluctuations and on the anisotropy, which is left out.", "The remaining notes are on the crystal's structure and ground state.", "Without a U, the gap in r²SCAN of a compound with moments on an open d shell can be several times too narrow."]}, "run_times": {"this_property": ["r²SCAN single point (16 atoms, 50 k-points, spin-polarised, light settings): 8 s on 16 vCPUs (AMD EPYC).", "r²SCAN single point with exchange couplings (16 atoms, 64 k-points, spin-polarised): 3.6 min on 16 vCPUs (AMD EPYC).", "UppASD, classical Heisenberg Monte Carlo temperature scan with the model's ground state and spin waves (4 spins and 240 couplings per cell, supercells of some thousands of spins): 28 s on 16 vCPUs (AMD EPYC).", "Together these used 68 vCPU-minutes."]}}